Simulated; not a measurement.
{"formula": "AgAu14Al", "space_group": "P4/mmm", "property": "optical response and colour of a metal", "method": {"name": "r²SCAN", "program": "dft", "known_error": "In our tests on 21 metals, its reflectance near 633 nm missed the measured one by 4 percentage points in the median, but by 19 to 28 in copper, TiN and AuAl₂, and in an earlier test by 38 in VN."}, "notes": ["The spectrum is that of independent particles, without local fields or spin–orbit coupling. The free electrons' damping isn't calculated, but taken as 0.1 eV. The transitions between bands are smeared by 0.1 eV, and their lifetimes, which would smooth peaks and dips, are left out.", "A reflectance is a flat surface's at normal incidence, and the colour is that of its mirror reflection in daylight. They and ε are means over polarisations. The film is free-standing and has that mean ε, and the sunlight is AM1.5G. The sphere is far smaller than the wavelength, and a value for a range is a mean over photon energy. The dip is the lowest clear local minimum from 390 to 750 nm, and its place is only rough.", "r²SCAN puts the filled d bands of Au too high, so any transitions from them begin too low, in a true metal by some tenths of an eV.", "The lowest plasmon is taken as the first energy at which ε₁ rises through zero with an ε₂ under 2, or under 5 if that zero is sharp."], "values": {"unscreened_plasma_energy_of_free_electrons_eV": 7.11, "least_unscreened_plasma_energy_over_polarisations_eV": 7.01, "polarisation_of_plasmon_and_onset": "none, as they are those of the mean ε", "lowest_plasmon_eV": null, "interband_onset_eV": null, "reflectance_percent": {"450 nm": 43, "550 nm": 66, "633 nm": 87, "650 nm": 88}, "permittivity_at_633_nm": {"ε1": -13, "ε2": 3.7}, "dip_in_reflectance": {"wavelength_nm": 490, "reflectance_percent": 40}, "interband_ε2": {"0.5 eV": 87, "0.75 eV": 33, "1 eV": 14, "1.25 eV": 8.8, "1.5 eV": 5.7, "2 eV": 2.9, "3 eV": 9.2, "5 eV": 4.5}, "plasmonic_quality_−ε1/ε2_at_633_nm": 3.5, "colour_CIELAB": {"L*": 85, "a*": 13, "b*": 23, "C*": 27}, "sunlight_absorbed_by_an_opaque_piece_percent": 21, "daylight_through_a_10_nm_film_percent": 57, "width_of_hyperbolic_range_eV": 0.0, "absorption_of_a_small_sphere_in_water_um2_per_um3": {"400 to 700 nm": 30, "700 to 1350 nm": 1.3}, "mean_interband_ε2_from_800_to_2500_nm": 23}, "structure": {"cell": {"a": 5.841, "c": 8.124}, "sites": [["Ag", "1a", 0, 0, 0], ["Au", "1b", 0, 0, 0.5], ["Au", "1d", 0.5, 0.5, 0.5], ["Au", "2e", 0, 0.5, 0.5], ["Au", "2f", 0, 0.5, 0], ["Au", "8r", 0.2538, 0.2538, 0.2444], ["Al", "1c", 0.5, 0.5, 0]], "relaxed_in": "r²SCAN", "starting_structure": "a calculated one from the Alexandria database"}, "ground_state": {"method": "r²SCAN", "program": "dft", "energy_above_hull_meV_per_atom": 16, "magnetic_order": "none"}, "notes_on_the_results": {"notes": ["The free electrons' plasma energy is 7.11 eV (7.2 across c and 7.0 along c). The mean ε₁ first rises through zero at 5.16 eV, but with an ε₂ of 4.3 that is too damped to count as a plasmon. With such a loss a zero counts only if its width is under a fifth of its energy, and this one's width is 4.82 eV. The mean ε has no plasmon up to 23 eV.", "Up to 8 eV, the mean ε₂ of the transitions between bands has a local peak of 9.2 at 3.0 eV. It is already over 1 at 0.3 eV, the lowest energy that is looked at, so no onset is given.", "Between 0.5 and 5 eV, a small sphere of it in water absorbs with its most prominent peak at 2.31 eV, where its cross-section for each volume is 58 μm² per μm³ and ε is −4.1 + 4.1i. By 5 eV that cross-section has risen further, to 77. The sphere's plasmon needs ε₁ near −3.5 and a small ε₂."]}, "run_times": {"this_property": ["r²SCAN single point with independent-particle optics (16 atoms, 216 k-points, 229 bands, k·p interpolation between the k-points): 4.9 min on 4 vCPUs (Intel Xeon)."]}}